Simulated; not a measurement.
{"formula": "Li3VO4·6H2O", "space_group": "R3", "property": "spin–orbit splittings at the band edges", "method": {"name": "r²SCAN with spin–orbit coupling", "program": "dft", "known_error": "In our tests on 11 semiconductors with no atom heavier than tellurium, r²SCAN's split-off energies were typically 5% under the measured ones (in Carrier and Wei, arXiv:cond-mat/0403409), while its gaps are usually too narrow, and its spin splittings have had only one test against measurement (Sakano et al., arXiv:1205.3005)."}, "notes": ["The bands, and so the gap, were made self-consistent with spin–orbit coupling, with no atom moved.", "Coordinates of k are in the reciprocal axes of the conventional cell.", "The remaining notes are on the crystal's structure and ground state.", "In a chromate or an alkali metal's vanadate, the gap in r²SCAN can be too wide, as four were by 15 to 23% in our tests."], "values": {"r²SCAN_gap_without_the_coupling_eV": 4.52, "r²SCAN_gap_with_the_coupling_eV": 4.52, "valence_top_at": "near k = (0.75, −0.25, 0.25)", "conduction_bottom_at": "zone-boundary point k = (0, 1, 0.5)", "valence_spin_splitting_meV": 2, "conduction_spin_splitting_meV": 0}, "structure": {"cell": {"a": 9.581, "c": 8.663}, "sites": [["Li", "9b", 0.0385, 0.8146, 0], ["V", "3a", 0, 0, 0.564], ["O", "3a", 0, 0, 0.3662], ["O", "9b", 0.0102, 0.7609, 0.2242], ["O", "9b", 0.1646, 0.4624, 0.6022], ["O", "9b", 0.1822, 0.0344, 0.6323], ["H", "9b", 0.0017, 0.8491, 0.2767], ["H", "9b", 0.0854, 0.3462, 0.618], ["H", "9b", 0.1191, 0.781, 0.2553], ["H", "9b", 0.1726, 0.4724, 0.4873]], "relaxed_in": "r²SCAN", "starting_structure": "a calculated one from the Materials Project"}, "ground_state": {"method": "r²SCAN", "program": "dft", "energy_above_hull_meV_per_atom": 5, "magnetic_order": "none"}, "notes_on_the_results": {"notes": ["Without the coupling, the valence edge at the zone-boundary point k = (0.5, 0, 0.5) has three levels within 129 meV. With it, the second pair of levels there lies 115 meV lower than the first, and the third 131 meV lower. The closest fit to one threefold level has a split-off energy of 14 meV. That doesn't count as a value, since unrelated levels can fit so small an energy by chance.", "Without the coupling, the conduction edge isn't a threefold level that lies clear of the other bands, so it gets no split-off energy.", "Spins at the valence edge: the band's two branches lie 2.4 meV apart. The edge is a valley away from the k-points at which time reversal makes them meet, so it has no linear coefficient.", "Spins at the conduction edge: the band's two branches lie within 1 meV of each other. At the zone-boundary point k = (0, 1, 0.5) the level is fourfold, or nearly, so no one linear coefficient describes it."]}, "run_times": {"this_property": ["r²SCAN+SOC single point with band energies (26 atoms, 54 k-points, with a search for the band edges over many further k-points): 25 s on 16 vCPUs (AMD EPYC)."]}}